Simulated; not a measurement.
{"formula": "MnNiRh2", "space_group": "P4/mmm", "property": "altermagnetism and spin splitting", "method": {"name": "r²SCAN", "program": "dft", "known_error": "Its classing of a given order agreed with a second analysis for all 137 antiferromagnets in our tests, so it is as sure as the calculated order and structure."}, "notes": ["The remaining notes are on the crystal's structure and ground state.", "r²SCAN can give a metal moments that are too large, or that the real one lacks, and can choose the wrong order."], "caution": "The crystal's structure or ground state is in some doubt; see the notes after the results.", "values": {"is_altermagnet": false, "largest_spin_moment_within_a_sphere_μB": 3.66}, "structure": {"cell": {"a": 3.807, "c": 3.559}, "sites": [["Mn", "1a", 0, 0, 0], ["Ni", "1c", 0.5, 0.5, 0], ["Rh", "2e", 0, 0.5, 0.5]], "relaxed_in": "r²SCAN", "starting_structure": "a calculated one from the Alexandria database"}, "ground_state": {"method": "r²SCAN", "program": "dft", "energy_above_hull_meV_per_atom": 41, "magnetic_order": "antiferromagnetic"}, "notes_on_the_results": {"notes": ["In the calculated order, spins are parallel out to 3.56 Å, and opposed in half of the Mn–Mn pairs at 3.81 Å and in half at 5.21 Å. The real crystal's pattern can be another.", "It isn't an altermagnet, since a translation takes one spin's atoms to the other's, which makes the two spins' bands the same at every k-point. None of the orders that were searched is one.", "The remaining notes are on the crystal's structure and ground state.", "In its magnetic order, a distortion strains the crystal by up to 0.3%, which is averaged out in the structure that is given."]}}